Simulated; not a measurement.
{"formula": "Ba3Ti2VO9", "space_group": "C2/m", "property": "electric field gradients and quadrupole couplings", "method": {"name": "r²SCAN+U (U = 1.4 eV on Ti and 1 eV on V)", "program": "dft", "known_error": "In our tests on 74 crystals, none a known magnet or with a U, 83 quadrupole couplings lay typically 10% from the measured ones, but small ones can be far off, and in four salts with nearly degenerate d orbitals Fe's Mössbauer splittings were mostly 1.6 to 3 times too large."}, "notes": ["The gradients are for atoms at rest. Vzz is the tensor's principal value of largest size. A coupling is the size of eQVzz/h, for the isotope's tabulated quadrupole moment Q (Stone, IAEA, INDC(NDS)-0833, 2021). A site's number counts its element's sites in the structure's order.", "The gradients are those of the magnetic state, whose order, uneven filling of the orbitals or slight distortion can give a site a gradient or an asymmetry that the structure's symmetry forbids. Where it makes a site's atoms differ, the largest is given. An NQR line leaves out the hyperfine field of that order, which would split it.", "The remaining notes are on the crystal's structure and ground state.", "r²SCAN+U can choose the wrong magnetic order, or give one to a crystal that really has none.", "A U can give moments to a compound with one d electron that really has none, as it does the metal SrVO₃, and VO₂, whose ions really pair.", "With a U, an order of the d orbitals can distort a crystal far more than it really does."], "caution": "The crystal's structure or ground state is in some doubt; see the notes after the results.", "structure": {"cell": {"a": 9.744, "b": 5.663, "c": 6.913, "beta": 90.57}, "sites": [["Ba", "2a", 0, 0, 0], ["Ba", "4i", 0.3329, 0, 0.3345], ["Ti", "4i", 0.3378, 0, 0.8335], ["V", "2c", 0, 0, 0.5], ["O", "2b", 0, 0.5, 0], ["O", "4e", 0.25, 0.25, 0], ["O", "4i", 0.1544, 0, 0.6586], ["O", "8j", 0.0875, 0.2549, 0.3312]], "relaxed_in": "r²SCAN+U (U = 1.4 eV on Ti and 1 eV on V)", "starting_structure": "a calculated one from the Alexandria database"}, "values": {"sites": {"Ba1": {"Vzz_1e21_V_per_m2": -1.66, "asymmetry": 0.36, "isotope": "137Ba", "quadrupole_coupling_size_MHz": 9.46, "highest_NQR_line_MHz": 4.83}, "Ba2": {"Vzz_1e21_V_per_m2": -2.04, "asymmetry": 0.24, "isotope": "137Ba", "quadrupole_coupling_size_MHz": 11.6, "highest_NQR_line_MHz": 5.88}, "Ti": {"Vzz_1e21_V_per_m2": 3.82, "asymmetry": 0.04, "isotope": "49Ti", "quadrupole_coupling_size_MHz": 22.8, "highest_NQR_line_MHz": 4.88}, "V": {"Vzz_1e21_V_per_m2": -0.2, "asymmetry": 0.24, "Vzz_axis": "towards a neighbouring O", "isotope": "51V", "quadrupole_coupling_size_MHz": 0.257, "highest_NQR_line_MHz": 0.055}, "O1": {"Vzz_1e21_V_per_m2": 3.7, "asymmetry": 0.02, "isotope": "17O", "quadrupole_coupling_size_MHz": 2.29, "highest_NQR_line_MHz": 0.686}, "O2": {"Vzz_1e21_V_per_m2": 3.28, "asymmetry": 0.54, "isotope": "17O", "quadrupole_coupling_size_MHz": 2.03, "highest_NQR_line_MHz": 0.579}, "O3": {"Vzz_1e21_V_per_m2": 2.51, "asymmetry": 0.01, "isotope": "17O", "quadrupole_coupling_size_MHz": 1.55, "highest_NQR_line_MHz": 0.466}, "O4": {"Vzz_1e21_V_per_m2": 4.61, "asymmetry": 0.39, "isotope": "17O", "quadrupole_coupling_size_MHz": 2.85, "highest_NQR_line_MHz": 0.832}}}, "ground_state": {"method": "r²SCAN+U", "program": "dft", "energy_above_hull_meV_per_atom": 29, "magnetic_order": "antiferromagnetic"}, "notes_on_the_results": {"notes": ["By Löwdin's projections, V's d orbitals hold 3.15 electrons, and dxy + dx²−y² − (dxz + dyz)/2 − dz² is +0.51, with z along the axis of Vzz. These counts move charge from anions to cations, so they compare only between sites with like neighbours, and to about 0.03 electron. A positive imbalance makes Vzz more positive, but uneven p orbitals, which aren't counted, often outweigh it.", "The remaining notes are on the crystal's structure and ground state.", "The crystal's relaxation began in space group P-3m1 with 15 atoms in the primitive cell, and didn't keep that symmetry.", "The lowest calculated mixture of competing phases rests on the fitted energy of V, with which that metal's compounds are usually off by 0.1 eV for each of its atoms, and seldom by over 0.3. Alloys and other metal-rich compounds of V are left out in r²SCAN+U, and one of them might lower the mixture.", "The electrons with a U may settle in several states, and this is the lowest that a search found in this cell."]}, "run_times": {"this_property": ["r²SCAN+U single point with electric field gradients (30 atoms, 120 k-points, spin-polarised): 85 s on 16 vCPUs (AMD EPYC).", "r²SCAN+U single point (30 atoms, 120 k-points, spin-polarised): 98 s on 16 vCPUs (AMD EPYC).", "Together these used 49 vCPU-minutes."]}}